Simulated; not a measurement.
{"material": "amorphous Al₅₃Si₄₇ oxide", "family": "silicate glasses and oxynitrides", "design": {"base": "Al", "second": "Si", "second_percent": 47, "third": null, "third_percent": 0, "fourth": null, "fourth_percent": 0, "nitrogen": 0}, "nominal_atomic_percent": {"Al": 19.38, "O": 63.44, "Si": 17.18}, "method": "One cell of this glass, which learned potentials quenched from the melt and DFT then relaxed. One cell's values scatter about the glass's. Springs kept the hot anions from pairing. So fast a quench leaves more disorder than a real glass has, and the composition may really crystallise or unmix. VASP then calculated the cells in r²SCAN+rVV10 at one k-point, without spin. A cell counts as relaxed if no force is over 0.15 eV/Å. A learned potential proposes how the ions follow a strain or a field, and directions in which it slides are pinned. That can leave one cell's modulus a fifth too high. The moduli are Voigt's averages, an upper bound. Neighbours are counted within 1.32 times the cation's usual distance to its three nearest anions, and their means are over the cations. The mean bond length averages each kind of bond's median. The formation energy is from the elements' crystals and molecules, whose runs had their own cutoff and k-meshes, with no correction. The electrons' responses are plain r²SCAN's. The spectrum is of independent electrons on a finer mesh, with the empty bands raised by HSE06's shift. Tauc's line is fitted where α is 30,000 to 200,000 per cm, and no gap is given where it ends well below the cells' lowest transitions. The index is at 633 nm, from ε∞ in a finite field, with that spectrum's dispersion.", "check_against_measurements": {"summary": "Against measurements on dense films and bulk glasses of oxides and oxynitrides, this method's mean error, and its root-mean-square error in a change, were: density 1% low and 5% (45 cases); Young's modulus 18% low and 21% (29 cases); index 1% high and 3% (34 cases); dielectric constant κ 3% low and 37% (76 cases); Tauc gap 13% low and 23% (31 cases, and 1 with no value). Over amorphous materials of all sorts, they were 1% high and 2% for 50 bond lengths, and 1% high and 13% for 53 coordination numbers. No formation energy or thermal conductivity was compared.", "properties": {"density": {"bar": "met", "least_change_taken_as_resolved": "12%"}, "Young's modulus": {"bar": "missed, with an error in a change of 21% (23% among films), against a bar of 11% and 64% for predicting no change", "least_change_taken_as_resolved": "26%"}, "refractive index": {"bar": "missed, with an error in a change of 4.1% among films, against a bar of 3.5% and 19% for predicting no change", "least_change_taken_as_resolved": "7%"}, "dielectric constant κ": {"bar": "missed, with an error in a change of 37% (45% among films), against a bar of 15% and 90% for predicting no change", "least_change_taken_as_resolved": "45%"}, "Tauc gap": {"bar": "missed, with an error in a change of 23%, against a bar of 9% and 39% for predicting no change", "least_change_taken_as_resolved": "26%"}, "mean bond length": {"bar": "missed, with an error in a change of 2.7% among films, against a bar of 2% and 22% for predicting no change", "least_change_taken_as_resolved": "4%"}, "mean coordination number": {"bar": "missed, with an error in a change of 13% (15% among films), against a bar of 10% and 69% for predicting no change", "least_change_taken_as_resolved": "17%"}}}, "atoms_in_the_cell": {"Al": 20, "O": 66, "Si": 18}, "density_g_per_cm3": 2.692, "youngs_modulus_gpa": 102.384, "mean_coordination": 4.132, "mean_bond_length_angstrom": 1.71, "formation_energy_ev_per_atom": -3.061, "static_dielectric_constant": 6.024, "refractive_index": 1.575, "tauc_gap_ev": 6.152, "bulk_modulus_gpa": 69.015, "shear_modulus_gpa": 40.864, "electronic_dielectric_constant": 2.448, "hse06_gap_between_levels_at_gamma_ev": 5.776, "failures": [], "structure_from_the_learned_potential": {"cubic_cell_side_angstrom": 10.919, "positions_angstrom": {"Al": [[3.664, 8.434, 7.558], [7.215, 6.315, 9.65], [6.586, 2.982, 9.031], [4.882, 7.951, 4.522], [4.546, 0.184, 1.161], [3.877, 2.583, 8.38], [3.783, 3.547, 5.975], [6.654, 8.739, 8.167], [1.481, 1.924, 7.262], [6.544, 10.227, 3.158], [7.805, 5.866, 6.803], [0.871, 2.805, 10.022], [8.988, 4.385, 9.27], [8.096, 9.187, 5.019], [1.737, 5.97, 5.43], [4.867, 3.137, 0.55], [0.776, 9.911, 1.041], [9.382, 5.929, 1.002], [2.316, 8.765, 4.473], [0.921, 6.651, 2.466]], "O": [[6.342, 8.905, 4.39], [7.851, 9.258, 6.864], [8.735, 7.493, 1.228], [4.054, 6.901, 8.37], [5.991, 2.377, 7.5], [3.722, 1.802, 1.06], [1.519, 7.216, 4.232], [10.274, 9.005, 8.218], [8.434, 0.419, 10.65], [2.075, 6.004, 7.073], [5.82, 0.105, 10.914], [4.498, 4.784, 0.252], [9.254, 4.852, 7.501], [1.408, 2.966, 0.701], [7.228, 7.018, 8.006], [0.005, 5.693, 5.645], [6.483, 2.981, 1.144], [1.516, 8.339, 1.861], [8.287, 2.211, 2.905], [2.668, 4.475, 4.93], [10.087, 9.793, 1.603], [5.004, 2.596, 9.753], [10.83, 4.33, 9.684], [0.39, 3.24, 6.818], [8.744, 4.362, 1.414], [5.159, 6.228, 4.573], [5.15, 0.111, 2.755], [0.736, 0.533, 6.636], [3.684, 8.509, 3.227], [8.519, 6.671, 5.368], [1.938, 5.263, 2.591], [3.571, 8.367, 5.7], [10.681, 1.538, 9.687], [1.23, 10.093, 4.457], [3.17, 2.086, 6.727], [9.386, 4.191, 4.915], [7.092, 4.625, 9.154], [9.82, 9.892, 5.785], [8.871, 5.914, 10.173], [6.949, 4.442, 3.353], [0.302, 6.055, 0.729], [10.178, 6.161, 3.073], [2.034, 8.894, 7.983], [3.473, 9.777, 0.852], [3.578, 7.134, 0.862], [8.374, 2.618, 9.27], [2.154, 2.314, 8.907], [8.854, 8.61, 3.586], [2.262, 5.241, 9.629], [8.967, 0.395, 8.031], [10.142, 1.151, 4.507], [7.798, 10.903, 4.221], [5.937, 6.961, 10.545], [3.878, 4.284, 7.686], [0.908, 9.53, 10.293], [4.363, 4.25, 2.91], [2.303, 2.623, 3.104], [5.708, 6.335, 2.084], [1.473, 0.463, 1.669], [6.857, 4.554, 6.348], [5.192, 3.061, 5.144], [7.368, 9.189, 9.704], [7.454, 9.723, 1.586], [0.526, 7.079, 9.265], [7.782, 2.158, 5.544], [5.121, 9.31, 7.769]], "Si": [[0.769, 5.744, 10.092], [9.169, 1.172, 9.446], [3.091, 5.657, 8.256], [5.574, 5.295, 3.32], [8.545, 1.455, 4.293], [8.895, 8.847, 2.017], [2.125, 1.9, 1.643], [9.607, 5.806, 4.525], [3.164, 8.456, 1.645], [9.304, 9.897, 7.363], [0.124, 0.005, 5.26], [0.789, 8.671, 8.965], [2.792, 4.149, 3.276], [10.256, 4.284, 6.322], [7.217, 10.279, 10.872], [4.938, 6.263, 0.642], [7.618, 3.501, 2.162], [6.51, 3.028, 6.064]]}}, "structure_relaxed_by_dft": {"cubic_cell_side_angstrom": 10.903, "positions_angstrom": {"Al": [[3.671, 8.42, 7.534], [7.222, 6.312, 9.652], [6.574, 2.982, 9.032], [4.874, 7.911, 4.516], [4.546, 0.207, 1.18], [3.912, 2.567, 8.341], [3.772, 3.567, 5.957], [6.66, 8.731, 8.149], [1.496, 1.93, 7.242], [6.532, 10.194, 3.169], [7.792, 5.863, 6.799], [0.893, 2.804, 9.989], [8.982, 4.375, 9.259], [8.092, 9.144, 5.013], [1.728, 5.987, 5.438], [4.856, 3.137, 0.55], [0.773, 9.903, 1.038], [9.372, 5.905, 1.011], [2.315, 8.755, 4.456], [0.914, 6.65, 2.459]], "O": [[6.343, 8.852, 4.373], [7.854, 9.232, 6.852], [8.678, 7.454, 1.236], [4.061, 6.895, 8.361], [5.935, 2.383, 7.503], [3.718, 1.815, 1.087], [1.492, 7.219, 4.227], [10.273, 8.993, 8.207], [8.432, 0.428, 10.643], [2.051, 5.982, 7.084], [5.813, 0.127, 0.003], [4.482, 4.783, 0.267], [9.239, 4.852, 7.492], [1.423, 2.982, 0.686], [7.221, 7.01, 8.007], [10.9, 5.692, 5.629], [6.471, 2.974, 1.145], [1.508, 8.336, 1.858], [8.253, 2.192, 2.923], [2.656, 4.499, 4.921], [10.058, 9.758, 1.552], [4.993, 2.597, 9.749], [10.819, 4.32, 9.664], [0.395, 3.239, 6.802], [8.75, 4.326, 1.402], [5.155, 6.19, 4.604], [5.149, 0.119, 2.771], [0.734, 0.535, 6.637], [3.682, 8.471, 3.219], [8.493, 6.672, 5.358], [1.975, 5.297, 2.564], [3.559, 8.326, 5.686], [10.681, 1.538, 9.662], [1.239, 10.094, 4.433], [3.173, 2.092, 6.687], [9.356, 4.184, 4.906], [7.085, 4.621, 9.165], [9.82, 9.865, 5.772], [8.88, 5.909, 10.159], [6.96, 4.458, 3.338], [0.297, 6.045, 0.732], [10.154, 6.139, 3.054], [2.048, 8.881, 7.963], [3.467, 9.79, 0.873], [3.564, 7.15, 0.814], [8.363, 2.613, 9.237], [2.176, 2.32, 8.879], [8.874, 8.602, 3.58], [2.267, 5.229, 9.625], [8.955, 0.391, 8.015], [10.118, 1.151, 4.516], [7.778, 10.866, 4.245], [5.95, 6.954, 10.555], [3.882, 4.283, 7.668], [0.925, 9.527, 10.275], [4.362, 4.225, 2.915], [2.261, 2.642, 3.108], [5.652, 6.349, 2.112], [1.452, 0.478, 1.668], [6.847, 4.544, 6.36], [5.184, 3.074, 5.125], [7.355, 9.188, 9.692], [7.436, 9.705, 1.59], [0.533, 7.073, 9.254], [7.763, 2.146, 5.568], [5.133, 9.292, 7.717]], "Si": [[0.772, 5.735, 10.079], [9.166, 1.173, 9.428], [3.095, 5.647, 8.25], [5.564, 5.278, 3.33], [8.517, 1.437, 4.311], [8.875, 8.817, 2.005], [2.115, 1.912, 1.644], [9.579, 5.801, 4.51], [3.158, 8.45, 1.636], [9.301, 9.877, 7.347], [0.13, 0.005, 5.255], [0.803, 8.663, 8.949], [2.785, 4.162, 3.269], [10.237, 4.279, 6.312], [7.209, 10.277, 10.866], [4.921, 6.264, 0.647], [7.613, 3.485, 2.161], [6.485, 3.024, 6.064]]}}, "run_times": ["melt and quench on the learned potential PET-MAD-S 1.6 (with VASP's single points, to correct its pressure), 6 runs (96 to 104 atoms): 4,921 to 7,424 s each on 4 vCPUs (AMD EPYC).", "r²SCAN+rVV10 relaxation in VASP, 6 runs (96 to 104 atoms): 183 to 392 s each on 16 vCPUs (AMD EPYC, Intel Xeon).", "r²SCAN response to a field in VASP, 4 runs (101 to 104 atoms): 513 to 1,303 s each on 16 vCPUs (AMD EPYC, Intel Xeon).", "r²SCAN+rVV10 force constants in VASP, 4 runs (101 to 104 atoms): 355 to 579 s each on 16 vCPUs (AMD EPYC).", "r²SCAN+rVV10 elastic constants in VASP, 6 runs (96 to 104 atoms): 469 to 1,072 s each on 16 vCPUs (AMD EPYC, Intel Xeon).", "HSE06 levels in VASP, 4 runs (101 to 104 atoms): 97 to 164 s each on 16 vCPUs (AMD EPYC, Intel Xeon).", "r²SCAN optical spectrum in VASP, 4 runs (101 to 104 atoms): 340 to 608 s each on 16 vCPUs (AMD EPYC).", "r²SCAN response to a field in VASP (again, by damped steps, as the Born charges had missed their sum rule) (104 atoms): 1,266 s on 16 vCPUs (Intel Xeon)."]}